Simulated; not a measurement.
{"formula": "Y2NiRhAl4", "space_group": "Amm2", "property": "orbital make-up of the electronic states", "method": {"name": "r²SCAN, with Löwdin's projections of the states", "program": "our DFT code", "known_error": "In our tests on 61 crystals, our DFT code and VASP agreed within 0.05 eV on a centre and 1 point on a share nine times in ten, but another choice of orbitals often changes a share by 10 to 60% of itself, and typically moves a centre by 0.1 eV, or by 0.3 for an early metal's d and 0.7 for a metal's p."}, "notes": ["Our DFT code projects the states on free atoms' orbitals, made orthogonal by Löwdin's method, and our own script averages over energy, so counts and shares are approximate.", "A shell's centre is the mean energy of the middle 80% of its filled states, over all its element's atoms, and its marks are the means around their 10% and 90% points. Its count includes its share of the bonds, so a formally empty shell has one too.", "Energies are from the Fermi level, and states are counted down to −12 eV, or −17 for Y 4d and Al 3p. A shell may have gaps between its marks, so its centre is a mean and needn't be a level. Weight in a distant band can pull a mark far out, and the centre too.", "Densities of states are of both spins, and are converged to about 5%, except beside narrow peaks and in dips. Those at the Fermi level are averaged over about 0.1 eV, so beside a steep edge they take in its tail.", "The rest of the states lies in shells that aren't named, such as most elements' outer s, or in no orbital, as between the atoms. Most metals' empty p shells aren't projected on, so their neighbours' counts and shares take in part of that weight.", "The d shell of Y is wide enough to take in part of the neighbours' states, so its weight in the filled states and at the Fermi level can be too high."], "structure": {"cell": {"a": 6.993, "b": 4.093, "c": 10.234}, "sites": [["Y", "2a", 0, 0, 0], ["Y", "2b", 0.5, 0, 0.1218], ["Ni", "2a", 0, 0, 0.2754], ["Rh", "2b", 0.5, 0, 0.8463], ["Al", "4c", 0.1884, 0, 0.7186], ["Al", "4c", 0.298, 0, 0.3996]], "relaxed_in": "r²SCAN", "starting_structure": "a calculated one from the Open Quantum Materials Database"}, "values": {"filled_shells": {"Y 4d": {"electrons_per_atom": 2.1, "centre_eV": -2.28, "lower_mark_eV": -5.7, "upper_mark_eV": -0.3}, "Ni 3d": {"electrons_per_atom": 8.9, "centre_eV": -2.09, "lower_mark_eV": -3.1, "upper_mark_eV": -1.1}, "Rh 4d": {"electrons_per_atom": 8.5, "centre_eV": -2.93, "lower_mark_eV": -4.5, "upper_mark_eV": -1.4}, "Al 3p": {"electrons_per_atom": 2.2, "centre_eV": -2.84, "lower_mark_eV": -6.3, "upper_mark_eV": -0.5}}, "states_at_the_fermi_level_per_eV_per_atom": 0.57, "mean_states_per_eV_per_atom_in_ranges_from_the_fermi_level": {"−1.5 to 0 eV": 0.63, "−0.3 to 0 eV": 0.56, "0 to 0.3 eV": 0.49, "0 to 1.5 eV": 0.4}, "shares_at_the_fermi_level_percent": {"Y 4d": 37, "Al 3p": 37, "Ni 3d": 7, "Rh 4d": 7, "the rest": 12}, "states_at_the_fermi_level_per_eV_per_atom_of_its_element": {"Y 4d": 0.84, "Ni 3d": 0.33, "Rh 4d": 0.32, "Al 3p": 0.41}}, "ground_state": {"method": "r²SCAN", "program": "our DFT code", "energy_above_hull_meV_per_atom": 7, "magnetic_order": "none"}, "notes_on_the_results": {"notes": ["Within 1.5 eV of the Fermi level the density of states, per eV and atom and averaged over about 0.1 eV, is highest (0.92) at the upper end of that range. Within 1.5 eV of the Fermi level it is lowest (0.24) at +0.70 eV."]}, "run_times": {"this_property": ["Our DFT code, r²SCAN single point with density of states (8 atoms, 405 k-points, 2,890-point k-mesh for the density of states): 33 s on 16 vCPUs (AMD EPYC)."]}}